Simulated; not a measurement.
{"material": "amorphous Ta₂O₅", "defect": "O vacancy", "method": "These results are calculated by density functional theory, in the hybrid HSE06 unless a key names another functional. The film is modelled by 6 periodic cells, with no surface, which were chosen from 8 for a low energy and a wide gap. First the learned potential PET-MAD-S 1.6 quenched them from the melt at about 70 K/ps, with springs to keep hot anions from pairing. r²SCAN then aged each by keeping whichever of over 100 local disturbances lowered it, and r²SCAN+rVV10 relaxed it to zero stress. Plain r²SCAN then relaxed its atoms once more. Each site is a random O atom of a cell. The film only relaxes about the defect, and isn't melted or annealed with it. The search can move the defect by a bond or more, and to another place at each charge. Our plane-wave PAW DFT code relaxed each charge at fixed volume and spin, first in r²SCAN (500 eV) from distorted starts and from the neighbouring charges' structures, and then in HSE06 (450 eV) from the best of those, at Γ. Spin–orbit coupling and zero-point motion are left out. Charged cells have Kumagai and Oba's correction, and vertical levels that of Gake et al., both in our own code, with the film's dielectric constants from perturbation theory in r²SCAN, at Γ in one to three of its cells.", "known_error": "In our tests, mostly on vacancies, H and main-group guests in oxides and nitrides, a site's thermodynamic level in HSE06 moved by 0.05 eV in VASP at the same structures (root mean square), by 0.2 in a cell four times as large, and by 0.2 with 60% more starts, which moved a mean of six sites by 0.1. Most hardly moved, and a few by 1 eV or more. Those starts moved HSE06's vertical levels by 0.4 eV, and formation energies in both HSE06 and r²SCAN by 0.2, apart from two sites in Si₃N₄. Where we compared them, HSE06's gaps of such cells lay from about 1.5 eV under measured ones (SiO₂ and AlN) to about 1 over (Nb₂O₅), so whether a level near an edge is in a real film's gap isn't settled.", "check_against_measurements": "In HSE06, eleven vertical levels in amorphous oxides were 0.9 eV from measured absorption, photoemission and detrapping energies (root mean square), which misses our bar of 0.6, though an absorption also has the attraction that these leave out. The error in a change was 1.2 eV, against 2.1 for predicting none. HSE06's thermodynamic levels in two silicate glasses failed against redox potentials in melts: under 80% of pairs were in order, and changes were worse than predicting none. A melt compensates each charge and these cells don't, and the errors follow the defect's charge, by about 1 eV for each unit.", "definitions": "A level is the Fermi level at which two relaxed charges are equal in energy, whatever barrier lies between them. A vertical level keeps the atoms of its first charge, and has no attraction between electron and hole. Each method's edges are its own highest filled and lowest empty levels of the same cell with nothing added. They can be tail states, and they and the film's own traps can lie on the miscoordinated atoms that a fast quench leaves. U is the level at which a charge gains an electron less that at which it loses one. It is given only at sites where every carrier is on or beside the defect, so its mean needn't be the difference of the mean levels. A carrier counts as spread if under about half of it lies in a sphere of 15 atoms' volume. So small a cell can't hold a shallow, hydrogen-like state. A state with no unpaired electron is spin-restricted. Each method has its own state of each charge, which is the lowest that it found, except that one with a spread carrier has to be 0.7 eV lower to count, and one with a carrier trapped elsewhere 0.5 eV. Charges that weren't tried can be lower, as the film itself can trap further carriers. A bond is any contact within 0.45 Å of the covalent radii's sum that no third atom bridges at over 80°. Formation energies have the Fermi level at the method's own valence edge, and exchange atoms with O₂ molecules. They leave out what the glass itself gained, where undoing the defect shows a gain. That as first relaxed is of the vacancy where it was made, with no search. An atom's spin or share is that in its Voronoi cell.", "charges_tried": ["+2", "+1", "0", "−1", "−2"], "site": "11 of 12", "place_angstrom": [3.1, 0.1, 9.02], "bonds_of_the_O_that_was_there_in_r2scan": "Ta at 2.00, Ta at 2.03, Ta at 2.16 Å", "the_host_cells_atoms_by_number_of_bonds_in_r2scan": {"O": {"2": 46, "3": 28, "4": 1}, "Ta": {"5": 4, "6": 22, "7": 4}}, "structure_before_relaxing_made_from_the_r2scan_host": {"lattice_angstrom": [[11.188, -0.169, 0.145], [-0.169, 11.082, -0.002], [0.145, -0.003, 11.201]], "positions_angstrom": {"O1": [6.1, 0.51, 3.44], "O2": [3.11, 2.19, 7.35], "O3": [4.38, 4.87, 0.02], "O4": [6.13, 5.09, 5.58], "O5": [0.82, 10.47, 2.0], "O6": [4.6, 9.61, 4.82], "O7": [9.09, 10.78, 1.97], "O8": [0.57, 0.98, 8.39], "O9": [0.73, 4.13, 7.54], "O10": [9.71, 7.68, 3.4], "O11": [3.5, 2.63, 1.59], "O12": [9.59, 8.35, 9.29], "O13": [4.01, 9.97, 1.25], "O14": [8.76, 10.92, 9.41], "O15": [4.6, 9.09, 10.07], "O16": [3.33, 5.51, 2.93], "O17": [5.71, 1.5, 1.23], "O18": [4.59, 2.23, 10.13], "O19": [6.05, 4.83, 8.09], "O20": [6.39, 0.8, 9.21], "O21": [9.71, 0.14, 6.88], "O22": [9.81, 6.3, 5.38], "O23": [10.11, 3.0, 6.06], "O24": [3.86, 6.84, 5.2], "O25": [0.37, 4.98, 4.87], "O26": [10.15, 3.55, 3.37], "O27": [6.95, 10.17, 12.5], "O28": [2.79, 3.98, 9.33], "O29": [-0.03, 6.55, 7.56], "O30": [8.14, 2.35, 8.05], "O31": [9.14, 8.61, 0.85], "O32": [0.93, 9.66, 8.52], "O33": [7.57, 3.11, 5.21], "O34": [7.09, 9.66, 7.77], "O35": [0.01, 6.6, 10.35], "O36": [0.49, 1.55, 3.14], "O37": [0.89, 6.17, 2.88], "O38": [8.79, 1.08, 3.94], "O39": [1.52, 7.44, 5.15], "O40": [5.89, 5.18, 2.36], "O41": [2.36, 9.25, 3.44], "O42": [8.45, 7.59, 7.0], "O43": [1.82, 1.86, 10.88], "O44": [2.09, 7.64, 9.39], "O45": [1.74, 10.23, 5.74], "O46": [2.69, 7.3, 1.06], "O47": [7.92, 6.28, 9.79], "O48": [4.79, 10.83, 7.16], "O49": [7.19, 0.45, 6.14], "O50": [6.9, 3.79, 10.48], "O51": [0.43, 8.21, 1.3], "O52": [1.65, 4.66, 0.56], "O53": [2.71, 4.32, 5.5], "O54": [5.72, 6.98, 11.16], "O55": [10.16, 5.57, 1.59], "O56": [7.99, 1.14, 0.3], "O57": [3.09, 0.8, 3.71], "O58": [7.5, 2.82, 2.52], "O59": [0.53, 1.07, 5.44], "O60": [8.24, 5.35, 3.58], "O61": [7.25, 9.03, 10.39], "O62": [5.06, 3.07, 3.88], "O63": [3.33, 8.65, 7.23], "O64": [7.87, 9.23, 5.02], "O65": [10.68, -0.37, -0.19], "O66": [5.18, 7.85, 2.11], "O67": [5.91, 7.12, 8.54], "O68": [3.61, 5.64, 7.52], "O69": [5.64, 2.48, 7.24], "O70": [10.62, 9.77, 4.23], "O71": [2.04, 9.85, 10.88], "O72": [10.64, 8.9, 6.71], "O73": [8.71, 4.79, 7.34], "O74": [5.92, 7.94, 6.22], "Ta75": [8.67, 10.23, 11.2], "Ta76": [4.54, 1.67, 2.87], "Ta77": [6.48, 2.0, 10.72], "Ta78": [6.83, 4.14, 3.71], "Ta79": [2.9, 3.38, -0.1], "Ta80": [3.0, 8.69, 5.35], "Ta81": [2.57, 3.99, 7.44], "Ta82": [1.21, 0.3, 10.06], "Ta83": [7.77, 7.99, 8.67], "Ta84": [10.18, 5.46, 3.55], "Ta85": [0.65, 6.26, 0.85], "Ta86": [8.11, 0.46, 7.83], "Ta87": [3.06, 9.19, 9.05], "Ta88": [5.53, 8.94, 0.55], "Ta89": [11.35, 10.69, 7.07], "Ta90": [5.21, 6.3, 6.72], "Ta91": [6.24, 5.57, 9.9], "Ta92": [4.51, 6.12, 1.58], "Ta93": [7.18, 3.6, 6.96], "Ta94": [10.26, 9.18, 2.29], "Ta95": [4.57, 1.22, 8.19], "Ta96": [10.3, 2.02, 4.45], "Ta97": [7.61, 0.88, 2.38], "Ta98": [10.47, 4.8, 6.7], "Ta99": [0.14, 7.77, 8.89], "Ta100": [9.44, 8.26, 5.37], "Ta101": [1.36, 0.01, 3.9], "Ta102": [2.2, 5.79, 4.43], "Ta103": [6.16, 9.85, 5.91], "Ta104": [2.3, 9.15, 1.49]}}, "gap_in_hse06_ev": 4.89, "gap_in_r2scan_ev": 3.77, "levels": [{"charges": "+2/+1", "above_valence_edge_in_hse06_ev": 4.5, "below_conduction_edge_in_hse06_ev": 0.39, "above_valence_edge_in_r2scan_ev": 3.71}, {"charges": "+1/0", "above_valence_edge_in_hse06_ev": 4.37, "below_conduction_edge_in_hse06_ev": 0.52, "above_valence_edge_in_r2scan_ev": 3.53}, {"charges": "0/−1", "above_valence_edge_in_hse06_ev": 4.98, "below_conduction_edge_in_hse06_ev": -0.09, "above_valence_edge_in_r2scan_ev": 4.11, "notes_on_hse06": ["Here it lies above the conduction edge, so charge −1 is at best metastable."]}, {"charges": "−1/−2", "above_valence_edge_in_hse06_ev": 4.06, "below_conduction_edge_in_hse06_ev": 0.83, "above_valence_edge_in_r2scan_ev": 3.33}, {"charges": "+2/0", "above_valence_edge_in_hse06_ev": 4.43, "below_conduction_edge_in_hse06_ev": 0.46, "above_valence_edge_in_r2scan_ev": 3.62}, {"charges": "0/−2", "above_valence_edge_in_hse06_ev": 4.52, "below_conduction_edge_in_hse06_ev": 0.37, "above_valence_edge_in_r2scan_ev": 3.72}], "vertical_levels": [{"from_charge": "+1", "to_charge": "+2", "above_valence_edge_in_hse06_ev": 2.66, "below_conduction_edge_in_hse06_ev": 2.23}, {"from_charge": "0", "to_charge": "+1", "above_valence_edge_in_hse06_ev": 3.08, "below_conduction_edge_in_hse06_ev": 1.81}, {"from_charge": "−1", "to_charge": "0", "above_valence_edge_in_hse06_ev": 2.92, "below_conduction_edge_in_hse06_ev": 1.97}, {"from_charge": "−1", "to_charge": "−2", "above_valence_edge_in_hse06_ev": 4.81, "below_conduction_edge_in_hse06_ev": 0.08}, {"from_charge": "−2", "to_charge": "−1", "above_valence_edge_in_hse06_ev": 3.29, "below_conduction_edge_in_hse06_ev": 1.6}], "u_by_charge_in_hse06_ev": {"+1": -0.13, "0": 0.61, "−1": -0.92}, "neutral_formation_energy_as_first_relaxed_in_hse06_ev": 5.23, "neutral_formation_energy_as_first_relaxed_in_r2scan_ev": 5.47, "states_in_hse06": [{"charge": "+2", "unpaired_electrons": 0, "lowest_of_the_charges_tried_at_fermi_levels": "below 4.43 eV", "formation_energy_in_hse06_ev": -3.83, "formation_energy_in_r2scan_ev": -1.97, "correction_included_in_hse06_ev": 0.03, "O_atoms_that_moved_over_1.2_angstrom_and_may_have_moved_the_defect": 1, "unpaired_electrons_tried_in_either_method": [0], "starts": {"HSE06": 1, "r²SCAN": 7}, "largest_force_ev_per_angstrom": 0.028, "relaxed_positions_of_atoms_that_moved_over_0.15_angstrom": {"O2": [3.01, 2.16, 7.09], "O14": [8.51, 10.92, 9.47], "O16": [3.36, 5.65, 2.98], "O18": [4.65, 2.22, 10.46], "O20": [6.22, 0.88, 9.22], "O21": [9.56, -0.06, 6.96], "O24": [3.8, 6.9, 5.33], "O28": [3.23, 3.45, 9.12], "O30": [8.08, 2.25, 7.95], "O34": [6.92, 9.54, 7.75], "O35": [0.1, 6.82, 10.35], "O44": [2.1, 7.7, 9.11], "O48": [3.11, 11.27, 8.87], "O49": [6.76, 0.3, 6.29], "O52": [1.65, 4.72, 0.36], "O63": [3.54, 8.97, 7.21], "O64": [7.99, 9.21, 4.86], "O69": [5.52, 2.49, 7.34], "O72": [10.79, 8.82, 6.79], "O74": [6.05, 7.74, 6.1], "Ta81": [2.52, 3.97, 7.28], "Ta86": [7.91, 0.37, 7.86], "Ta95": [4.27, 1.8, 8.54], "Ta103": [6.37, 9.57, 5.75]}}, {"charge": "+1", "unpaired_electrons": 1, "carriers": "on or beside the defect", "formation_energy_in_hse06_ev": 0.67, "formation_energy_in_r2scan_ev": 1.74, "correction_included_in_hse06_ev": -0.02, "O_atoms_that_moved_over_1.2_angstrom_and_may_have_moved_the_defect": 1, "atoms_with_most_spin": [{"atom": "Ta95", "spin": 0.68, "from_where_the_vacancy_was_made_angstrom": 2.1, "bonds": "O at 1.87, O at 1.95, O at 1.99, O at 1.99, O at 2.21 Å"}], "other_minima": [{"uncorrected_energy_over_this_in_hse06_ev": -0.16, "unpaired_electrons": 1, "carriers": "some trapped elsewhere in the film"}], "unpaired_electrons_tried_in_either_method": [1], "starts": {"HSE06": 2, "r²SCAN": 17}, "largest_force_ev_per_angstrom": 0.032, "relaxed_positions_of_atoms_that_moved_over_0.15_angstrom": {"O2": [3.0, 2.2, 7.21], "O14": [8.6, 10.86, 9.42], "O21": [9.57, -0.06, 6.91], "O30": [8.11, 2.25, 7.94], "O34": [6.93, 9.54, 7.75], "O35": [0.13, 6.75, 10.36], "O44": [2.12, 7.66, 9.13], "O48": [2.96, 11.23, 8.93], "O49": [6.83, 0.29, 6.25], "O63": [3.53, 8.97, 7.21], "O64": [7.98, 9.2, 4.83], "O72": [10.78, 8.82, 6.75], "O74": [6.04, 7.75, 6.09], "Ta86": [7.95, 0.36, 7.84], "Ta95": [4.42, 1.57, 8.39], "Ta103": [6.38, 9.57, 5.74]}}, {"charge": "0", "unpaired_electrons": 0, "carriers": "on or beside the defect", "lowest_of_the_charges_tried_at_fermi_levels": "above 4.43 eV and below 4.52 eV", "formation_energy_in_hse06_ev": 5.03, "formation_energy_in_r2scan_ev": 5.27, "O_atoms_that_moved_over_1.2_angstrom_and_may_have_moved_the_defect": 1, "other_minima": [{"uncorrected_energy_over_this_in_hse06_ev": 0.19, "unpaired_electrons": 0}, {"uncorrected_energy_over_this_in_hse06_ev": 0.66, "unpaired_electrons": 2}], "unpaired_electrons_tried_in_either_method": [0, 2], "starts": {"HSE06": 3, "r²SCAN": 25}, "largest_force_ev_per_angstrom": 0.034, "relaxed_positions_of_atoms_that_moved_over_0.15_angstrom": {"O2": [2.93, 2.05, 6.96], "O14": [8.6, 10.84, 9.41], "O16": [3.38, 5.66, 3.02], "O18": [4.54, 2.39, 10.15], "O21": [9.55, -0.08, 6.94], "O24": [3.83, 6.9, 5.39], "O28": [2.5, 3.95, 9.43], "O30": [8.13, 2.23, 7.91], "O34": [6.93, 9.52, 7.75], "O35": [0.22, 6.75, 10.37], "O44": [2.17, 7.73, 9.11], "O48": [2.92, 11.31, 8.97], "O49": [6.81, 0.28, 6.26], "O52": [1.66, 4.71, 0.72], "O59": [0.38, 1.01, 5.43], "O63": [3.57, 9.07, 7.21], "O64": [7.98, 9.19, 4.84], "O68": [3.72, 5.5, 7.66], "O72": [10.78, 8.82, 6.75], "O74": [6.07, 7.73, 6.1], "Ta86": [7.91, 0.35, 7.86], "Ta87": [3.1, 9.34, 9.03], "Ta95": [4.31, 1.72, 8.21], "Ta103": [6.38, 9.55, 5.74]}}, {"charge": "−1", "unpaired_electrons": 1, "carriers": "on or beside the defect", "formation_energy_in_hse06_ev": 10.01, "formation_energy_in_r2scan_ev": 9.38, "correction_included_in_hse06_ev": 0.07, "O_atoms_that_moved_over_1.2_angstrom_and_may_have_moved_the_defect": 1, "shortest_new_or_shortened_unbridged_contacts_between_the_films_cations": ["Ta77–Ta79 at 3.19 Å"], "atoms_with_most_spin": [{"atom": "Ta95", "spin": 0.32, "from_where_the_vacancy_was_made_angstrom": 2.2, "bonds": "O at 1.94, O at 1.96, O at 2.00, O at 2.05, O at 2.08, O at 2.33 Å"}, {"atom": "Ta77", "spin": 0.23, "from_where_the_vacancy_was_made_angstrom": 3.9, "bonds": "O at 1.84, O at 1.86, O at 1.93, Ta at 3.19 Å"}, {"atom": "Ta79", "spin": 0.16, "from_where_the_vacancy_was_made_angstrom": 3.8, "bonds": "O at 1.89, O at 1.93, O at 1.93, O at 1.93, O at 2.23, Ta at 3.19 Å"}], "other_minima": [{"uncorrected_energy_over_this_in_hse06_ev": -0.42, "unpaired_electrons": 1, "carriers": "some trapped elsewhere in the film"}], "unpaired_electrons_tried_in_either_method": [1], "starts": {"HSE06": 2, "r²SCAN": 26}, "largest_force_ev_per_angstrom": 0.049, "relaxed_positions_of_atoms_that_moved_over_0.15_angstrom": {"O1": [6.0, 0.59, 3.35], "O2": [3.24, 1.81, 6.95], "O3": [4.25, 5.09, -0.03], "O6": [4.65, 9.45, 4.99], "O7": [9.17, 10.75, 2.16], "O9": [0.76, 3.9, 7.43], "O12": [9.9, 8.46, 9.34], "O14": [8.74, 11.08, 9.53], "O17": [5.56, 1.53, 1.04], "O18": [3.24, 0.2, 9.06], "O19": [6.22, 5.13, 7.92], "O21": [9.63, 0.01, 6.94], "O27": [7.0, 10.16, 12.66], "O28": [2.95, 3.53, 9.11], "O29": [0.17, 6.43, 7.58], "O32": [1.1, 9.74, 8.49], "O34": [7.24, 9.63, 7.9], "O35": [0.13, 6.73, 10.34], "O37": [0.91, 5.99, 2.84], "O39": [1.49, 7.34, 5.01], "O42": [8.6, 7.65, 7.1], "O44": [2.26, 7.73, 9.36], "O47": [7.59, 6.56, 9.55], "O48": [4.67, 10.15, 7.63], "O49": [6.54, 0.45, 6.59], "O50": [6.54, 3.9, 10.2], "O52": [1.65, 4.74, 0.36], "O53": [2.59, 4.05, 5.28], "O54": [5.83, 7.06, 11.27], "O56": [8.13, 1.12, 0.59], "O61": [7.35, 9.15, 10.49], "O63": [3.04, 8.43, 7.14], "O64": [7.81, 9.21, 5.18], "O67": [4.79, 6.8, 8.73], "O68": [3.44, 5.24, 7.29], "O69": [5.58, 2.72, 7.5], "O72": [10.8, 8.82, 6.76], "O74": [5.9, 7.82, 6.64], "Ta75": [8.71, 10.4, 11.36], "Ta77": [5.94, 2.19, 10.52], "Ta81": [2.57, 3.58, 7.21], "Ta83": [8.15, 8.17, 8.85], "Ta87": [3.31, 9.32, 8.93], "Ta90": [4.99, 6.19, 6.74], "Ta91": [5.84, 5.75, 9.82], "Ta95": [4.74, 1.04, 7.94], "Ta99": [0.46, 7.76, 8.81], "Ta103": [6.14, 9.63, 6.11]}}, {"charge": "−2", "unpaired_electrons": 0, "carriers": "on or beside the defect", "lowest_of_the_charges_tried_at_fermi_levels": "above 4.52 eV", "formation_energy_in_hse06_ev": 14.07, "formation_energy_in_r2scan_ev": 12.71, "correction_included_in_hse06_ev": 0.25, "O_atoms_that_moved_over_1.2_angstrom_and_may_have_moved_the_defect": 1, "shortest_new_or_shortened_unbridged_contacts_between_the_films_cations": ["Ta77–Ta79 at 3.04 Å"], "unpaired_electrons_tried_in_either_method": [0], "starts": {"HSE06": 1, "r²SCAN": 25}, "largest_force_ev_per_angstrom": 0.047, "relaxed_positions_of_atoms_that_moved_over_0.15_angstrom": {"O1": [6.0, 0.59, 3.32], "O2": [3.2, 1.86, 7.01], "O3": [4.24, 5.12, -0.03], "O4": [5.99, 5.07, 5.49], "O6": [4.64, 9.47, 5.0], "O7": [9.18, 10.76, 2.16], "O9": [0.72, 3.91, 7.43], "O11": [3.31, 2.72, 1.58], "O12": [9.9, 8.45, 9.34], "O14": [8.76, 11.06, 9.53], "O15": [4.67, 9.15, 10.19], "O17": [5.46, 1.5, 0.99], "O18": [3.21, 0.18, 9.06], "O19": [6.23, 5.15, 7.9], "O21": [9.63, 0.01, 6.95], "O27": [7.0, 10.16, 12.66], "O28": [2.87, 3.62, 9.13], "O29": [0.17, 6.43, 7.57], "O32": [1.07, 9.73, 8.49], "O34": [7.24, 9.63, 7.9], "O35": [0.14, 6.72, 10.33], "O42": [8.6, 7.65, 7.09], "O44": [2.27, 7.73, 9.35], "O47": [7.59, 6.56, 9.54], "O48": [4.69, 10.15, 7.67], "O49": [6.6, 0.44, 6.54], "O50": [6.49, 3.9, 10.15], "O52": [1.69, 4.79, 0.39], "O53": [2.57, 4.07, 5.28], "O54": [5.85, 7.07, 11.28], "O56": [8.13, 1.12, 0.59], "O61": [7.35, 9.15, 10.49], "O63": [3.05, 8.45, 7.13], "O64": [7.8, 9.21, 5.18], "O67": [4.79, 6.81, 8.72], "O68": [3.44, 5.27, 7.27], "O69": [5.58, 2.73, 7.46], "O72": [10.78, 8.82, 6.74], "O74": [5.9, 7.82, 6.63], "Ta75": [8.71, 10.41, 11.35], "Ta76": [4.46, 1.71, 2.72], "Ta77": [5.78, 2.21, 10.47], "Ta81": [2.54, 3.61, 7.23], "Ta83": [8.15, 8.17, 8.84], "Ta86": [8.05, 0.48, 7.98], "Ta87": [3.32, 9.33, 8.92], "Ta90": [4.99, 6.19, 6.73], "Ta91": [5.83, 5.75, 9.82], "Ta95": [4.74, 1.07, 8.0], "Ta99": [0.47, 7.75, 8.81], "Ta103": [6.14, 9.64, 6.12]}}]}